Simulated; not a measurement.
{"formula": "Sr2BiH", "space_group": "P4/nmm", "property": "effective masses", "method": {"name": "r²SCAN+rVV10 without spin–orbit coupling or phonons, as the bare bands' conductivity masses, averaged over each edge's carriers at 300 K", "program": "The DFT code and BoltzTraP2 26.3.1", "known_error": "Without spin–orbit coupling, masses in compounds of Tl, Pb, Bi, Po or At can be far off, and in our tests on two lead chalcogenides were about four times the measured ones or more."}, "notes": ["A carrier's mass is the harmonic mean over directions.", "The distance to the next band is the least at one k-point, among the states within 0.1 eV of the edge.", "Spin–orbit coupling on its heavy atoms can change the masses markedly.", "Coordinates of k are in the reciprocal axes of the conventional cell.", "The remaining notes are on the crystal's structure and ground state.", "Without spin–orbit coupling, the gap in r²SCAN+rVV10 of a compound of Pb, Bi or Po can be far wider than the real one, as it is in PbTe and Bi₂Te₃.", "With spin–orbit coupling a gap in r²SCAN+rVV10 is usually too narrow, so it needn't be nearer the real one than the gap without."], "structure": {"origin_choice": 2, "cell": {"a": 4.901, "c": 9.252}, "sites": [["Sr", "2a", 0.75, 0.25, 0], ["Sr", "2c", 0.25, 0.25, 0.3528], ["Bi", "2c", 0.25, 0.25, 0.7233], ["H", "2c", 0.25, 0.25, 0.0848]], "relaxed_in": "r²SCAN+rVV10", "starting_structure": "a calculated one, made by putting other elements into a structure from the Materials Project or the Crystallography Open Database and relaxing it with the learned potential PET-OMat"}, "values": {"electron_mass_mₑ": 0.51, "electron_masses_by_direction_mₑ": {"in the ab plane": 0.57, "along c": 0.41}, "electron_density_of_states_mass_mₑ": 0.81, "effective_density_of_conduction_states_at_300_K_per_cm3": 1.8e+19, "conduction_bottom_at": "M", "distance_to_the_next_conduction_band_eV": 0.0, "hole_mass_mₑ": 0.65, "hole_masses_by_direction_mₑ": {"in the ab plane": 0.53, "along c": 1.2}, "hole_density_of_states_mass_mₑ": 2.3, "effective_density_of_valence_states_at_300_K_per_cm3": 8.8e+19, "valence_top_at": "near k = (0.06, 0.02, 0.5)", "distance_to_the_next_valence_band_eV": 0.0}, "ground_state": {"method": "r²SCAN+rVV10", "program": "dft", "energy_above_hull_meV_per_atom": 0, "magnetic_order": "none"}, "notes_on_the_results": {"notes": ["Two bands meet at the conduction bottom, to within 5 meV."]}, "run_times": {"this_property": ["r²SCAN+rVV10 single point with band energies, 2 runs (8 atoms, 75 k-points): 5 s (bands at 1 k-point) and 8 s (bands at 32 k-points) on 4 vCPUs (Intel Xeon).", "r²SCAN+rVV10 single point with band energies, 5 runs (8 atoms, 75 k-points): from 6 s (bands at 132 k-points) to 10 s (bands at 320 k-points) on 16 vCPUs (AMD EPYC), summing to 35 s.", "BoltzTraP2, band interpolation and Boltzmann transport (8 atoms, 7 bands, 612 irreducible k-points): 15 s on 4 vCPUs (AMD EPYC).", "Together these used 11 vCPU-minutes."]}}